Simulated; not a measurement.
{"material": "amorphous SiO₂/largely crystalline HfO₂ with an oxide layer of Ra", "family": "dipole layers between amorphous silica and largely crystalline hafnia", "design": {"dopant": "Ra", "codopant": null, "share": 50}, "added_cations_1e14_per_cm2": {"Ra": 7.26}, "method": "Learned potentials made this structure. NEP89 quenched the two films, and PET-MAD relaxed them, and then, with every mass set to 25 u, melted the middle of the stack at 5000 K, held it at 3200 K for 4.5 ps, cooled it to 1400 K in 9 ps and then to 100 K, and relaxed it. r²SCAN at 500 eV (PAW, Γ point, dipole correction) then relaxed it for up to 12 steps, towards 0.12 eV/Å. Atoms tagged 0 stayed where the potentials put them, and those tagged 2 moved as one body. The undoped stacks' and crystalline oxides' values were calculated beforehand in the DFT code, with the same PAW files. A threshold shift is the vacuum step of a blank, which is the same stack with a layer of HfO₂, less this stack's.", "check_against_measurements": "This method missed its check: for six elements, differences between mean shifts were 0.32 V off, where 0.25 was allowed and predicting no change gives 0.44. That supports a large change's direction, and not its size. The other quantities are unchecked. No measured shift was compared for Ra.", "limits": "There is no silicon channel, gate metal or fixed charge, and the layer was put at the interface by hand. The potentials have no explicit long-range electrostatics. PET-MAD's energies favour large dipoles more than r²SCAN's do, so it probably exaggerates differences between layers. The slab's free faces can set its gap. The melt's height is fixed by an assumed volume for each oxide, which the added thickness mostly repeats.", "note": "This is one small glass. Its step scatters from glass to glass by 0.6 to 1.2 V, depending on the layer, so only the mean of many is a prediction. A state's shares are as the DFT code divides it among the atoms, and another division would give other shares.", "zero_of_the_shifts": "The blank only adds HfO₂ to HfO₂, which should shift nothing, yet its vacuum step lies 0.26 ± 0.05 V from that of the stack with no layer, for an unknown cause. So the zero of these shifts is unsure by about that much, and those from the blank were mostly more negative than the measured ones.", "threshold_shift_of_all_cells_V": {"mean": -1.057, "standard_error": 0.083, "cells": 127, "mean_from_the_stack_with_no_layer": -0.793}, "r2SCAN": {"vacuum_step_hafnia_less_silica_eV": 0.842, "slab_gap_eV": 1.28, "highest_filled_state_shares": {"Si": 0.0, "O": 0.87, "Hf": 0.0, "Ra": 0.12}, "lowest_empty_state_shares": {"Si": 0.42, "O": 0.58, "Hf": 0.0, "Ra": 0.0}, "threshold_shift_V": -2.443, "largest_force_left_eV_per_angstrom": 0.088, "dopants": {"Ra": {"effective_coordination_number": 5.19, "oxygen_bond_angstrom": 2.739, "share_of_its_oxygens_on_Si": 0.39, "share_of_its_oxygens_on_Hf": 0.57}}, "Si_O_Si_bridges": 44, "oxygens_on_one_Si": 7, "O_O_bonds": 0}, "structure_from_the_learned_potentials": {"cell_angstrom": [10.5, 10.5, 30.0], "elements": "Si Si Si Si O Si O O O O O O O O Si O Si O O O O Si Si O Si O Si Si O Si O Si O O Si O O Si Si O Si O O O Si O Si O O O O O O O O Si O O O Si O O O O O O Si O O O Si O O O O Hf Hf Hf O O Hf O Hf O Hf O O Hf O O Hf Hf O O Hf Hf O O Hf Hf O O O O Hf O O Hf O Hf O O Hf O O O O O O O Hf O O O O Hf Hf O O O O O Hf Hf O O O O O O O O Hf Hf Ra Ra O O Ra Ra O Ra O Ra Ra O O Ra O O", "tags": "1011010101001010100110011001000000101001000111001101111100101101010111101222222221111221111221211111112211122121212122121112112122111222121222221111111111111111", "positions_angstrom": [[4.501, 9.95, 11.896], [0.029, 0.477, 6.244], [6.301, 2.076, 11.639], [1.279, 1.053, 9.908], [0.359, 4.674, 5.605], [8.835, 1.589, 10.333], [9.82, 3.483, 7.627], [7.876, 1.622, 11.652], [0.684, 6.24, 7.815], [0.073, 4.991, 13.813], [0.181, 1.954, 5.593], [3.672, 9.9, 7.897], [0.806, 5.545, 10.177], [10.15, 7.222, 5.616], [5.522, 3.689, 9.102], [7.643, 7.976, 5.694], [1.101, 6.884, 9.224], [6.54, 6.491, 7.492], [8.519, 3.264, 5.324], [3.783, 9.799, 10.444], [5.496, 7.954, 14.51], [5.299, 6.483, 8.504], [2.772, 0.63, 7.295], [7.955, 4.654, 13.825], [9.682, 6.029, 10.228], [7.267, 3.893, 7.547], [9.726, 9.904, 8.765], [6.357, 4.69, 13.48], [4.418, 3.445, 7.996], [9.18, 8.419, 6.121], [9.658, 9.838, 5.445], [4.358, 3.107, 6.425], [4.987, 6.878, 5.413], [2.139, 1.494, 8.523], [2.056, 0.883, 12.935], [1.559, 10.446, 6.453], [9.03, 5.721, 11.634], [0.732, 6.16, 6.185], [6.57, 6.749, 5.904], [5.033, 7.908, 9.189], [3.713, 6.039, 6.076], [9.44, 8.628, 7.74], [3.912, 6.239, 7.68], [5.472, 0.758, 11.993], [3.695, 8.854, 9.163], [2.39, 7.842, 9.284], [8.556, 4.02, 8.501], [9.779, 0.637, 7.689], [9.037, 7.142, 13.919], [6.05, 3.351, 12.539], [2.232, 6.563, 5.683], [10.413, 1.901, 10.267], [5.622, 5.219, 9.526], [5.416, 8.64, 12.096], [8.236, 2.979, 9.656], [5.051, 7.322, 13.089], [7.074, 5.351, 5.254], [8.817, 5.601, 8.824], [0.783, 0.021, 13.372], [9.993, 3.36, 6.016], [2.504, 2.075, 13.879], [2.114, 1.207, 11.266], [3.708, 4.437, 5.728], [0.676, 10.034, 9.555], [3.584, 1.677, 6.336], [5.467, 4.516, 14.776], [7.146, 3.866, 5.922], [3.318, 10.172, 12.974], [6.08, 6.083, 12.673], [8.593, 0.053, 9.772], [9.2, 5.632, 13.351], [5.812, 2.971, 5.692], [0.949, 4.026, 17.263], [0.83, 6.696, 24.694], [7.834, 6.696, 24.687], [4.333, 0.077, 23.216], [6.082, 2.742, 24.317], [7.833, 0.079, 23.218], [6.083, 4.212, 22.924], [9.585, 6.74, 22.731], [9.582, 2.741, 24.323], [9.522, 0.416, 18.908], [4.59, 9.565, 19.233], [7.662, 3.888, 17.293], [0.537, 9.555, 19.157], [6.084, 6.74, 22.731], [9.583, 4.212, 22.932], [4.269, 4.371, 19.082], [7.898, 8.255, 16.869], [4.336, 5.5, 21.056], [7.844, 9.655, 18.264], [7.833, 5.327, 23.214], [7.829, 3.889, 24.744], [7.787, 0.441, 16.648], [0.833, 5.329, 23.219], [7.855, 4.241, 19.204], [4.39, 0.586, 20.998], [6.455, 8.44, 19.49], [0.873, 4.146, 19.205], [2.429, 1.383, 20.601], [5.799, 3.04, 19.358], [0.824, 2.702, 20.721], [2.579, 1.492, 22.734], [2.582, 9.465, 22.933], [9.536, 1.663, 20.575], [0.723, 0.226, 21.045], [2.907, 2.918, 19.403], [0.831, 0.079, 23.219], [6.084, 1.489, 22.733], [5.984, 6.872, 20.61], [2.579, 6.743, 22.735], [7.863, 2.9, 20.798], [4.333, 5.328, 23.215], [0.613, 9.16, 17.283], [4.334, 6.694, 24.689], [6.138, 0.394, 18.908], [9.582, 9.464, 22.927], [4.334, 3.887, 24.742], [2.561, 10.393, 19.167], [6.084, 9.461, 22.927], [6.293, 1.532, 20.626], [7.869, 0.338, 21.088], [7.841, 5.913, 21.005], [0.832, 1.446, 24.694], [0.834, 5.519, 21.091], [9.709, 6.841, 20.587], [2.582, 2.741, 24.319], [9.228, 8.405, 19.437], [7.831, 9.138, 24.744], [0.83, 9.139, 24.745], [1.048, 7.958, 20.316], [6.099, 5.593, 19.096], [2.573, 6.732, 20.663], [2.581, 7.991, 24.321], [4.333, 9.136, 24.743], [0.833, 3.889, 24.747], [9.636, 5.515, 19.094], [7.833, 1.446, 24.693], [2.506, 5.598, 19.039], [4.332, 1.445, 24.688], [2.583, 4.214, 22.93], [9.582, 1.492, 22.737], [6.083, 7.99, 24.317], [9.582, 7.99, 24.317], [1.188, 7.915, 12.773], [10.186, 6.704, 16.552], [4.132, 8.028, 20.494], [4.278, 4.372, 17.188], [2.714, 9.48, 15.805], [7.738, 9.374, 14.44], [4.508, 8.878, 17.462], [9.777, 2.271, 16.393], [9.572, 3.02, 18.989], [2.612, 4.65, 14.816], [5.753, 2.312, 16.505], [3.552, 6.848, 12.902], [1.736, 7.295, 15.182], [5.844, 6.588, 16.637], [5.738, 2.513, 10.107], [10.213, 7.583, 9.899]]}, "structure_after_r2SCAN": {"cell_angstrom": [10.5, 10.5, 30.0], "elements": "Si Si Si Si O Si O O O O O O O O Si O Si O O O O Si Si O Si O Si Si O Si O Si O O Si O O Si Si O Si O O O Si O Si O O O O O O O O Si O O O Si O O O O O O Si O O O Si O O O O Hf Hf Hf O O Hf O Hf O Hf O O Hf O O Hf Hf O O Hf Hf O O Hf Hf O O O O Hf O O Hf O Hf O O Hf O O O O O O O Hf O O O O Hf Hf O O O O O Hf Hf O O O O O O O O Hf Hf Ra Ra O O Ra Ra O Ra O Ra Ra O O Ra O O", "tags": "1011010101001010100110011001000000101001000111001101111100101101010111101222222221111221111221211111112211122121212122121112112122111222121222221111111111111111", "positions_angstrom": [[4.474, 9.982, 11.917], [0.029, 0.477, 6.244], [6.248, 2.09, 11.562], [1.279, 1.053, 9.922], [0.359, 4.674, 5.605], [8.819, 1.574, 10.348], [9.82, 3.483, 7.627], [7.814, 1.604, 11.626], [0.684, 6.24, 7.815], [-0.016, 5.045, 13.68], [0.181, 1.954, 5.593], [3.672, 9.9, 7.897], [0.768, 5.614, 10.199], [10.15, 7.222, 5.616], [5.472, 3.676, 9.141], [7.643, 7.976, 5.694], [1.079, 6.924, 9.231], [6.54, 6.491, 7.492], [8.519, 3.264, 5.324], [3.833, 9.837, 10.422], [5.112, 7.913, 14.48], [5.299, 6.483, 8.504], [2.772, 0.63, 7.295], [7.859, 4.573, 13.658], [9.645, 6.086, 10.231], [7.267, 3.893, 7.547], [9.726, 9.904, 8.765], [6.256, 4.674, 13.359], [4.418, 3.445, 7.996], [9.18, 8.419, 6.121], [9.658, 9.838, 5.445], [4.358, 3.107, 6.425], [4.987, 6.878, 5.413], [2.139, 1.494, 8.523], [1.925, 0.767, 12.896], [1.559, 10.446, 6.453], [8.915, 5.829, 11.591], [0.732, 6.16, 6.185], [6.57, 6.749, 5.904], [5.035, 7.914, 9.164], [3.713, 6.039, 6.076], [9.44, 8.628, 7.74], [3.912, 6.239, 7.68], [5.361, 0.86, 12.04], [3.696, 8.864, 9.182], [2.382, 7.86, 9.24], [8.556, 4.02, 8.501], [9.779, 0.637, 7.689], [8.817, 7.083, 13.971], [5.987, 3.503, 12.204], [2.232, 6.563, 5.683], [10.395, 1.881, 10.268], [5.594, 5.208, 9.525], [5.495, 8.756, 12.14], [8.249, 2.97, 9.646], [4.93, 7.369, 12.977], [7.074, 5.351, 5.254], [8.817, 5.601, 8.824], [0.621, -0.134, 13.055], [9.993, 3.36, 6.016], [2.244, 1.893, 13.959], [2.134, 1.234, 11.25], [3.708, 4.437, 5.728], [0.688, 10.047, 9.504], [3.584, 1.677, 6.336], [5.38, 4.33, 14.622], [7.146, 3.866, 5.922], [3.244, 10.13, 12.94], [6.0, 6.132, 12.684], [8.582, 0.045, 9.752], [9.066, 5.633, 13.321], [5.812, 2.971, 5.692], [0.94, 4.08, 17.308], [0.794, 6.852, 24.722], [7.797, 6.852, 24.715], [4.297, 0.233, 23.245], [6.046, 2.898, 24.345], [7.796, 0.235, 23.246], [6.046, 4.368, 22.952], [9.549, 6.897, 22.76], [9.546, 2.897, 24.352], [9.519, 0.539, 18.884], [4.568, 9.686, 19.236], [7.605, 4.085, 17.341], [0.525, 9.663, 19.152], [6.048, 6.896, 22.76], [9.547, 4.369, 22.961], [4.232, 4.529, 19.103], [7.86, 8.335, 16.954], [4.296, 5.636, 21.107], [7.797, 9.747, 18.279], [7.797, 5.483, 23.242], [7.792, 4.045, 24.772], [7.709, 0.51, 16.665], [0.797, 5.485, 23.248], [7.792, 4.381, 19.25], [4.36, 0.718, 21.062], [6.448, 8.646, 19.634], [0.826, 4.268, 19.222], [2.41, 1.501, 20.62], [5.795, 3.224, 19.421], [0.791, 2.811, 20.715], [2.543, 1.649, 22.763], [2.545, 9.621, 22.961], [9.503, 1.775, 20.574], [0.692, 0.356, 21.083], [2.919, 3.047, 19.479], [0.794, 0.235, 23.248], [6.048, 1.646, 22.762], [5.942, 7.027, 20.623], [2.543, 6.9, 22.764], [7.835, 3.015, 20.839], [4.296, 5.484, 23.244], [0.684, 9.171, 17.333], [4.298, 6.85, 24.718], [6.086, 0.565, 18.925], [9.545, 9.62, 22.956], [4.297, 4.043, 24.771], [2.548, 10.538, 19.185], [6.047, 9.618, 22.956], [6.253, 1.669, 20.647], [7.833, 0.474, 21.121], [7.804, 6.037, 21.026], [0.796, 1.603, 24.723], [0.79, 5.653, 21.142], [9.679, 6.978, 20.595], [2.546, 2.897, 24.348], [9.214, 8.54, 19.463], [7.795, 9.294, 24.773], [0.793, 9.295, 24.773], [1.018, 8.086, 20.351], [6.027, 5.791, 19.094], [2.531, 6.856, 20.693], [2.545, 8.148, 24.349], [4.297, 9.292, 24.772], [0.796, 4.045, 24.775], [9.628, 5.663, 19.111], [7.796, 1.603, 24.722], [2.456, 5.714, 19.092], [4.296, 1.601, 24.717], [2.546, 4.37, 22.959], [9.546, 1.648, 22.766], [6.047, 8.146, 24.345], [9.545, 8.147, 24.346], [1.099, 7.702, 12.801], [10.171, 6.772, 16.562], [4.084, 8.135, 20.47], [4.248, 4.481, 17.22], [2.79, 9.356, 15.723], [7.575, 9.342, 14.523], [4.583, 8.986, 17.5], [9.661, 2.341, 16.482], [9.504, 3.16, 19.035], [2.499, 4.561, 14.92], [5.688, 2.335, 16.645], [3.514, 6.972, 12.398], [1.772, 7.154, 15.15], [5.966, 6.442, 16.49], [5.74, 2.386, 9.97], [10.18, 7.638, 9.859]]}, "run_times": ["melt and quench of 2 cells with the learned potential PET-MAD, 64 runs (160 atoms): 1,939 to 7,159 s each on 4 vCPUs (AMD EPYC, Intel Xeon).", "r²SCAN relaxation, 127 runs (160 atoms): 325 to 2,593 s each on 16 vCPUs (AMD EPYC, Intel Xeon).", "HSE06 single point, 4 runs (160 atoms): 514 to 801 s each on 16 vCPUs (AMD EPYC, Intel Xeon)."]}